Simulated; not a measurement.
{"reaction": "Zr(SiH3)(OMe)3 → Zr(SiH3)(OMe)2 + OMe", "what": "Loss of OMe from trimethoxo(silyl)zirconium as a radical, in the gas", "ligands": {"SiH3": "silyl", "OMe": "methoxo"}, "about": "Each species is calculated as one uncharged molecule in vacuum, in its lowest form found, whatever its form in a real solid, liquid or vapour. Molecules are chosen to fill series, and some have never been made.", "series": ["Loss of OMe from M(SiH3)(OMe)3 as a radical, in the gas", "Loss of X from Zr(SiH3)X3 as a radical, in the gas", "Loss of OMe from Zr(OMe)3Z as a radical, in the gas"], "method": {"program": "The DFT code, in Gaussian basis sets, with all electrons and scalar relativity (X2C).", "structures": "Shapes, conformers and spins were searched with the learned potential OrbMol-v2. The lowest few of each spin were then relaxed in PBE0-D3(BJ), which also gave the harmonic vibrations. That used x2c-TZVPPall on C and H, and the energies' basis on other atoms.", "energies": "Single points on those structures, each with a search for lower electronic states, in x2c-TZVPPall (quadruple zeta from K on) with added diffuse functions, and with no counterpoise correction. Open shells are unrestricted, and so is a singlet where that lowers it. Each species has the spin that is lowest in ωB97M-V, which is the main method. ωB97M(2) is a double hybrid. Its second-order term can fail badly for a partly filled d shell, above all in the first row.", "CCSD(T)": "On restricted Hartree–Fock orbitals, in x2c-TZVPPall, plus MP2's change on going to x2c-QZVPPall with added diffuse functions. Hf to Hg instead have cc-pwCVTZ-PP and cc-pwCVQZ-PP, with core potentials. The valence is correlated, with any shells just under it, and the rest is frozen. It isn't extrapolated to a complete basis.", "thermal_terms": "An ideal gas at 1 bar, of rigid rotors with PBE0-D3(BJ)'s unscaled harmonic vibrations. The entropy of modes under about 100 cm⁻¹ is damped by Grimme's formula. Only one conformer counts, so entropies and free energies of floppy molecules are rough. All the methods share these terms, and the spin–orbit shift.", "charges_and_bond_orders": "Intrinsic charges and spin populations come from the DFT code's own form of intrinsic atomic orbitals, and bond orders are Wiberg–Mayer indices in similar orbitals.", "spin_orbit_coupling": "Its shift is that of self-consistent two-component PBE0, in a triple-zeta basis with spin–orbit core potentials on heavy atoms. A light degenerate radical has its first-order lowering instead, and a free F, Cl or Br atom has its hydride's shift plus that lowering (an atom's from the DFT code's built-in PBE atom)."}, "check_against_measurements": "This reaction counts as unchecked, as the check had too few cases like it. On 30 measured transition metals' bond enthalpies (nearly all to F, Cl or methyl, and none of them to Zr or Hf), ωB97M-V is off by a mean of 18 kJ/mol (4.8%), and passes the marks that were set beforehand.", "check_of_the_search": "Of 139 random reactions that were searched again, with 2.5 times the effort and other random starts, 0 of 263 species and 2 of 32 saddles came out over 4 kJ/mol lower. The largest fall in a barrier was 41 kJ/mol (13%). The reaction enthalpies moved by a mean of 0.1 kJ/mol (0.04%). That leaves out 1 whose repeat hadn't ended.", "products_less_reactants": {"enthalpy_at_298_K_kJ_per_mol": {"ωB97M-V": 493.6, "PBE0-D3(BJ)": 478.9, "r²SCAN-D4": 476.2, "ωB97M(2)": 502.2, "CCSD(T)": 505.7}, "agreement": "The 5 values agree on its sign. They span 29 kJ/mol, or 6% of ωB97M-V's.", "its_parts_kJ_per_mol": {"ωB97M-V electronic energy": 508.3, "spin–orbit shift": -0.9, "PBE0-D3(BJ) zero-point energy": -14.9, "heating to 298 K": 1.1}, "PBE0-D3(BJ)_entropy_at_298_K_J_per_mol_K": 177, "ωB97M-V_Gibbs_energy_at_1_bar_kJ_per_mol": {"298 K": 441, "500 K": 402, "700 K": 364}, "D3(BJ)_dispersion's_part_of_PBE0's_value_kJ_per_mol": 8.2}, "the_broken_bond_in_PBE0-D3(BJ)": {"ligand": "OMe", "distances_Å": {"Zr–O": 1.909}, "bond_order": 1.03, "relaxed_force_constant_N_per_m": 394, "ligand's_intrinsic_charge_e": -0.35, "ligand's_Bader_charge_e": -0.64, "electronic_energy_to_part_the_unrelaxed_fragments_kJ_per_mol": 515, "their_relaxation_afterwards_kJ_per_mol": {"the rest": -17, "the ligand": -5}}, "ceilings_on_the_rate": {"method": "A rough ceiling, as no path was searched: the equilibrium constant, times the rate at which the two products would rejoin if every collision of hard spheres 5 Å across did so, and at most kT/h. A barrier to rejoining, a change of spin or the need to line up makes the real rate lower, perhaps by powers of ten. It's the forward rate alone, in the high-pressure limit, so a small molecule at a reactor's pressure can be far slower, and a surface far faster. The rates aren't checked against measurements, and an error of 10 kJ/mol changes one 8-fold at 300 °C. The methods share their entropies, whose error can be tenfold too, and isn't in the spread.", "200 °C": {"log10_of_the_rate_per_s": {"ωB97M-V": -35.1, "PBE0-D3(BJ)": -33.5, "r²SCAN-D4": -33.2, "ωB97M(2)": -36.1, "CCSD(T)": -36.4}, "spread_across_methods_in_powers_of_ten": 3.2, "in_ωB97M-V": {"set_by": "the products' parting", "ΔH_kJ_per_mol": 492, "log10_of_the_prefactor_of_exp(−ΔH/RT)_per_s": 19.2}}, "300 °C": {"log10_of_the_rate_per_s": {"ωB97M-V": -25.6, "PBE0-D3(BJ)": -24.2, "r²SCAN-D4": -24.0, "ωB97M(2)": -26.3, "CCSD(T)": -26.7}, "spread_across_methods_in_powers_of_ten": 2.7, "in_ωB97M-V": {"set_by": "the products' parting", "ΔH_kJ_per_mol": 491, "log10_of_the_prefactor_of_exp(−ΔH/RT)_per_s": 19.2}}, "400 °C": {"log10_of_the_rate_per_s": {"ωB97M-V": -18.8, "PBE0-D3(BJ)": -17.7, "r²SCAN-D4": -17.5, "ωB97M(2)": -19.5, "CCSD(T)": -19.8}, "spread_across_methods_in_powers_of_ten": 2.3, "in_ωB97M-V": {"set_by": "the products' parting", "ΔH_kJ_per_mol": 490, "log10_of_the_prefactor_of_exp(−ΔH/RT)_per_s": 19.2}}}, "species": [{"species": "Zr(SiH3)(OMe)3", "name": "trimethoxo(silyl)zirconium", "formula": "C3H12O3SiZr", "spin": "singlet", "starts_relaxed": {"by the learned potential": 32, "by DFT, until clearly higher": 1}, "in_PBE0-D3(BJ)": {"bonds_to_the_centre": [{"ligand": "SiH3", "count": 1, "distances_Å": {"Zr–Si": 2.775}, "bond_order": 0.84, "relaxed_force_constant_N_per_m": 102, "ligand's_intrinsic_charge_e": -0.38}, {"ligand": "OMe", "count": 3, "distances_Å": {"Zr–O": 1.909}, "bond_order": 1.03, "relaxed_force_constant_N_per_m": 394, "ligand's_intrinsic_charge_e": -0.35}], "angles_degrees": {"O–Zr–O": [114], "O–Zr–Si": [104]}, "centre's_charge_e": {"intrinsic": 1.43, "Bader": 2.41}, "dipole_moment_D": 4.26, "highest_filled_level_eV": -6.47, "orbital_gap_eV": 5.88, "zero_point_energy_kJ_per_mol": 388.2, "entropy_at_298_K_J_per_mol_K": 526, "strongest_harmonic_infrared_bands_[cm⁻¹,km/mol]": [[538, 194], [848, 313], [1204, 1302], [2152, 363], [3017, 316]], "atoms_Å": "Zr 0.000 0.000 0.000; Si -1.799 -0.465 2.061; H -1.448 0.251 3.329; H -3.199 -0.037 1.746; H -1.910 -1.908 2.447; C -1.105 -1.686 -2.607; O -0.701 -0.990 -1.473; H -0.922 -1.093 -3.509; H -0.559 -2.630 -2.697; H -2.174 -1.908 -2.552; C 2.928 -1.094 1.044; O 1.662 -0.663 0.664; H 3.578 -0.241 1.261; H 3.388 -1.689 0.250; H 2.860 -1.713 1.943; C 0.001 3.252 -0.531; O -0.036 1.892 -0.245; H 1.028 3.580 -0.720; H -0.604 3.479 -1.414; H -0.392 3.825 0.314"}}, {"species": "Zr(SiH3)(OMe)2", "name": "dimethoxo(silyl)zirconium", "formula": "C2H9O2SiZr", "spin": "doublet", "⟨S²⟩_in_ωB97M-V": 0.751, "starts_relaxed": {"by the learned potential": 32, "by DFT, until clearly higher": 3}, "in_PBE0-D3(BJ)": {"bonds_to_the_centre": [{"ligand": "SiH3", "count": 1, "distances_Å": {"Zr–Si": 2.802}, "bond_order": 0.78, "relaxed_force_constant_N_per_m": 91, "ligand's_intrinsic_charge_e": -0.44}, {"ligand": "OMe", "count": 2, "distances_Å": {"Zr–O": 1.902}, "bond_order": 1.08, "relaxed_force_constant_N_per_m": 390, "ligand's_intrinsic_charge_e": -0.33}], "angles_degrees": {"O–Zr–O": [124], "O–Zr–Si": [115, 116]}, "centre's_charge_e": {"intrinsic": 1.11, "Bader": 1.85}, "centre's_intrinsic_spin_population": 1.04, "dipole_moment_D": 4.25, "highest_filled_level_eV": -4.9, "orbital_gap_eV": 3.15, "zero_point_energy_kJ_per_mol": 277.9, "entropy_at_298_K_J_per_mol_K": 470, "strongest_harmonic_infrared_bands_[cm⁻¹,km/mol]": [[844, 286], [1194, 660], [1226, 263], [2153, 210], [3021, 193]], "atoms_Å": "Zr 0.000 0.000 0.000; Si -1.980 0.500 1.919; H -1.450 0.936 3.250; H -2.962 1.559 1.524; H -2.825 -0.703 2.225; C -0.489 1.170 -3.032; O -0.390 0.625 -1.754; H 0.455 1.063 -3.574; H -1.275 0.661 -3.597; H -0.738 2.233 -2.972; C 3.103 -0.298 1.040; O 1.758 -0.252 0.682; H 3.362 0.572 1.649; H 3.741 -0.306 0.152; H 3.306 -1.201 1.623"}}, {"species": "OMe", "name": "methoxyl radical", "formula": "CH3O", "smiles": "C[O]", "spin": "doublet", "⟨S²⟩_in_ωB97M-V": 0.754}], "run_times": ["search over shapes, conformers and spins, with the learned potential OrbMol-v2, 3 runs (5 to 20 atoms): 16 to 114 s each on 4 vCPUs (AMD EPYC).", "PBE0-D3(BJ) relaxations and vibrations, in the DFT code, 2 runs (15 to 20 atoms): 263 to 859 s each on 8 vCPUs (AMD EPYC).", "single points in four functionals, with PBE0's charges and bond orders, in the DFT code, 2 runs (15 to 20 atoms): 177 to 364 s each on 8 vCPUs (AMD EPYC).", "PBE0-D3(BJ) relaxations and vibrations, in the DFT code (5 atoms): 26 s on 4 vCPUs (AMD EPYC).", "single points in four functionals, with PBE0's charges and bond orders, in the DFT code (5 atoms): 17 s on 4 vCPUs (AMD EPYC).", "PBE0 single points without and with spin–orbit coupling, in the DFT code (20 atoms): 20 s on 8 vCPUs (AMD EPYC).", "CCSD(T) in a triple-zeta basis, and MP2 in a quadruple-zeta one, in the DFT code (20 atoms): 409 s on 32 vCPUs (AMD EPYC).", "PBE0 single points without and with spin–orbit coupling, in the DFT code, 2 runs (5 to 15 atoms): 7 to 154 s each on 4 vCPUs (AMD EPYC).", "CCSD(T) in a triple-zeta basis, and MP2 in a quadruple-zeta one, in the DFT code (15 atoms): 1,370 s on 16 vCPUs (Intel Xeon).", "CCSD(T) in a triple-zeta basis, and MP2 in a quadruple-zeta one, in the DFT code (5 atoms): 16 s on 4 vCPUs (AMD EPYC).", "PBE0-D3(BJ) single points of the two unrelaxed fragments, in the DFT code (15 atoms): 16 s on 8 vCPUs (AMD EPYC)."]}